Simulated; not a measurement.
{"property": "adsorption energy", "adsorbate": "MeSH", "adsorbate_name": "methanethiol", "adsorbate_formula": "CH4S", "surface": "bare NiAl(110)", "series": ["Adsorption of H2S and the thiols, RSH, on bare NiAl(110), changing the group R", "Adsorption of MeSH on bare silicides and aluminides, changing the compound"], "definition": "The energy of the slab with one adsorbate, less those of the relaxed clean slab and the free adsorbate, so that a negative one means binding. It has no zero-point, thermal or spin–orbit term.", "method": "Plane-wave PAW DFT, with a dipole correction and Gaussian smearing of 0.2 eV, extrapolated to none. r²SCAN+rVV10 relaxed the slabs at a cutoff of 570 eV with a shifted 2×2 mesh, and their energies are single points with a Γ-centred 3×3 mesh. rev-vdW-DF2, vdW-DF2 and RPBE each relaxed the lowest structure and its references again, with no search of its own (so a looser form may be lower in it) and with the slab scaled to its own lattice, at 510 eV (570 for vdW-DF2). The free adsorbate is in a box, at Γ with 0.01 eV of smearing. The DFT code's cutoffs are the middle of a smooth edge, and its single points have its search for lower electronic states. The slab's runs have no spin.", "slab": "The slab was cut from the bulk crystal, with 4 atomic layers. The lowest 2 are held at the bulk's places. Its cell has 32 Ni and 32 Al, and one adsorbate on one side, which is 1.08 per nm².", "search": "The learned potential PET-MAD with D3 and another learned potential proposed poses from 208 starts and 48 further moves. DFT took a few steps in 10 trials, and went on to relax 4. The search was for the whole molecule, and didn't look for its reactions, whose products may lie much lower. Starts were put in contact, so a barrier may lie between the gas and a structure here.", "known_errors": "Against 16 measured energies of NH₃ and small organic molecules on Cu, Ag, Au and Pt, r²SCAN+rVV10 failed our check. It missed them by 0.22 eV on average (31% of their mean), always binding too strongly, and changes between like cases by 0.22 eV (42%). The other methods' errors in the energies were 11% in rev-vdW-DF2, 34% in vdW-DF2 and 55% in RPBE (4 cases). Against the RPA on its own structures, on Cu, Ru, Mo and TiN, r²SCAN+rVV10 bound molecules more strongly by 0.42 eV on average (44%, in 38 cases), and atoms and radicals by 0.45 eV (12%, in 17). rev-vdW-DF2 did so by 21% and 13%. In 70 random cases, two searches that were at least as thorough as this one differed by over 0.05 eV in five (by up to 1.2 eV, or about 50%), and in a sixth only one of them found a minimum with the molecule whole. So a lower structure is missed in a few per cent or more. In 25 cases, 1.3 to 2 times the area moved the energy by 0.02 eV on average (1%), and 0.19 at most. On ten metallic faces two more held layers moved CO's and O's energies by 0.06 eV on average (2%), and by 0.13 at most.", "adsorption_energy_eV": {"r²SCAN+rVV10": -0.77, "rev-vdW-DF2": -0.67, "vdW-DF2": -0.29, "RPBE": -0.12}, "agreement": "The 4 functionals agree on the sign. They span 0.65 eV, or 84% of r²SCAN+rVV10's value.", "in_r²SCAN+rVV10": {"geometry": {"about": "A bond here is a distance within 0.4 Å of the sum of two covalent radii, or 0.3 Å with H.", "binding": "Its S is bonded to 1 Ni of the surface.", "bonds_to_the_surface": {"adsorbate S (which had bonds to 1 C and 1 H) to surface Ni": {"ang": [2.24], "bond_index_ICOBI": [0.29]}}, "height_of_its_lowest_S_over_the_outermost_Al_and_Ni_ang": 2.37, "its_most_changed_bonds_free_and_adsorbed_ang": {"S–H": [[1.342, 1.351]], "S–C": [[1.813, 1.819]], "C–H": [[1.088, 1.09], [1.087, 1.088], [1.088, 1.089]]}, "angles_free_and_adsorbed_deg": {"at its bonded S": [[97.0], [96.8]]}, "largest_move_in_the_slab_but_for_H_ang": {"Ni": 0.24}, "shortest_distance_to_its_periodic_images_ang": 7.58}, "parts_of_the_energy_eV": {"straining_the_slab": 0.23, "straining_the_adsorbate": 0.01, "joining_the_two_in_those_shapes": -1.01}, "rVV10's_term_within_the_whole_eV": -0.25, "bader_charges_e": {"net_on_the_adsorbate's_atoms": 0.05, "at_its_closest_bonds_before_and_after": {"adsorbate S (which had bonds to 1 C and 1 H)": [0.02, 0.01], "surface Ni": [-1.81, -1.26]}}, "dipole_of_the_free_adsorbate_debye": 1.59, "work_function_clean_and_covered_eV": [4.87, 3.93], "d_band_centre_of_the_clean_site_from_the_fermi_level_eV": {"Ni": -1.65}, "vibrations": {"about": "Harmonic and unscaled. The slab is fixed but for atoms bonded to the adsorbate (unless 6.5 or more times as heavy as their partner), so some modes are partly the slab's. The zero-point change is with all of it fixed. The adsorbed list has only modes with over 12% of their kinetic energy on the adsorbate. Modes against the surface are rough, and those under 100 cm⁻¹ aren't listed.", "free_per_cm": [3139, 3135, 3045, 2685, 1483, 1469, 1348, 1098, 976, 801, 710, 241], "adsorbed_per_cm": [3139, 3122, 3021, 2575, 1458, 1446, 1327, 1067, 962, 792, 680, 554, 249, 211, 184, 143, 119], "change_of_zero_point_energy_on_adsorption_eV": 0.05}, "other_relaxed_structures": [{"binding": "Its S is bonded to 1 Al of the surface.", "closest_bonds": ["adsorbate S (which had bonds to 1 C and 1 H) to surface Al, 2.55 Å"], "energy_from_the_same_zero_eV": -0.68}], "structure": {"about": "In Å, from the slab's nearest atom, with z along the outward normal.", "cell_ang": [[11.43, 0.0, 0.0], [-5.715, 8.082, 0.0], [0.0, 0.0, 27.0]], "adsorbate": ["C 1.17 0.75 3.13", "S -0.15 -0.13 2.23", "H 1.02 0.62 4.20", "H 2.10 0.29 2.81", "H 1.18 1.81 2.86", "H -1.17 0.66 2.63"], "nearest_atoms_of_the_slab": ["Ni 0.00 0.00 0.00", "Al 1.47 2.03 -0.12", "Al -1.46 2.03 -0.11", "Ni 2.90 -0.02 -0.24", "Al -1.46 -2.07 -0.10", "Ni -2.89 -0.03 -0.25", "Al 1.48 -2.06 -0.09", "Ni 0.00 4.01 -0.24", "Al 4.30 2.01 -0.05", "Ni 2.86 4.02 -0.24"]}}, "as_the_other_functionals_relaxed_it": {"rev-vdW-DF2": {"lattice_longer_by_percent": 0.8, "bond_from_its_S_to_Ni_ang": 2.27}, "vdW-DF2": {"lattice_longer_by_percent": 2.8, "bond_from_its_S_to_Ni_ang": 2.5}, "RPBE": {"lattice_longer_by_percent": 2.1, "bond_from_its_S_to_Ni_ang": 2.32}}, "orbital_levels_from_the_vacuum_eV": {"about": "An empty level within 1.2 eV of the vacuum is left out.", "r²SCAN+rVV10": {"free_adsorbate": {"highest_filled": -5.79}}}, "runs_below": "They are those on the slab with its adsorbate, and any that ran out of memory. The references' had like inputs, and are left out with their warnings. The first steps were stopped after six on purpose, which the DFT code can call a failure.", "run_times": ["relaxations with a learned potential, and not DFT (70 atoms): 29 s on one shared H100.", "search for poses with the learned potential PET-MAD-S 1.6.0 and D3 (70 atoms): 607 s on 16 vCPUs (AMD EPYC).", "r²SCAN+rVV10 first steps from several poses in the DFT code, 3 runs (70 atoms): 273 to 810 s each on 8 vCPUs (AMD EPYC).", "r²SCAN+rVV10 relaxation, 3 runs (70 atoms): 78 to 158 s each on 8 vCPUs (AMD EPYC, Intel Xeon).", "r²SCAN+rVV10 forces at displaced structures, for vibrations, in the DFT code (70 atoms): 4,479 s on 8 vCPUs (Intel Xeon).", "r²SCAN+rVV10 single point, 3 runs (70 atoms): 259 to 949 s each on 8 vCPUs (AMD EPYC, Intel Xeon).", "rev-vdW-DF2 relaxation (70 atoms): 283 s on 8 vCPUs (Intel Xeon).", "rev-vdW-DF2 single point (70 atoms): 47 s on 8 vCPUs (AMD EPYC).", "vdW-DF2 relaxation (70 atoms): 315 s on 8 vCPUs (Intel Xeon).", "vdW-DF2 single point (70 atoms): 123 s on 8 vCPUs (AMD EPYC).", "RPBE relaxation (70 atoms): 308 s on 8 vCPUs (Intel Xeon).", "RPBE single point (70 atoms): 117 s on 8 vCPUs (Intel Xeon)."]}